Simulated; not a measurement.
{"property": "XPS core-level shifts at a defect", "host": "β-Ga₂O₃", "formula": "Ga2O3", "space_group": "C2/m", "defect": "K on a site of Ga", "symbol": "K_Ga(-2)", "charge": -2, "series": ["Core-level shifts of the host's atoms around a guest on a site of Ga in β-Ga₂O₃"], "method": "Every value is calculated by DFT, and not measured, in the plane-wave PAW program VASP 6.6.1. The cell has 170 sites, on a lattice from r²SCAN in our DFT code, with one mean-value k-point, a cutoff of 410 eV, a finer grid for the density than usual and the PAW files Ga_d_GW, K_sv and O. The start is the lowest state of this charge in an earlier search of many sites, shapes and spins, in r²SCAN and HSE06. Its relaxation is in the meta-GGA r²SCAN, as a closed shell. That state's bonds, charges and core levels are used to choose at most three atoms, within 5.5 Å of the defect. On that structure, r²SCAN, the screened hybrid HSE06 and the GGA PBEsol give each one's binding energy as the difference of two total energies (ΔSCF), without and with a whole core hole. Its electron leaves the cell, the valence electrons relax, and the atoms and the other core electrons are held. The hole has no spin, and there is no spin–orbit coupling. Such an energy holds a constant of the PAW file, so only its shift is given, from a reference in the same supercell. Our own code aligns each cell with the perfect one by its far atoms' core levels, and takes out the potential of a charged defect's images, as Kumagai and Oba's point charges (Phys. Rev. B 89, 195205) in the crystal's calculated static permittivity. Bader charges are from critic2, with the smooth valence density summed in the whole density's basins, so they can differ from all-electron ones. The warm-ups start from neutral atoms' density, which in a charged cell draws a harmless warning from VASP's mixer (BRMIX).", "definitions": "A positive shift is to a higher binding energy. It's that between two peaks of one sample, with one Fermi level, in the limit of few defects. A defect that moves the Fermi level also moves all the peaks together, which isn't counted. A charged defect's own potential is counted, with no screening by free carriers or by a nearby defect of the other sign. The initial-state part is from the Kohn–Sham core level in the ground state, and the screening part is the rest, which is negative where the electrons screen the hole better than at the reference. The final state is the one that an SCF with a closed shell reached, and there are no satellites, widths or intensities. Few atoms lie beside a dilute defect, so a shift doesn't show that its peak could be seen. A small v is a vacancy.", "lab_check": "This method missed its lab check, whose mark was a mean miss of 25%. On 36 shifts of a host's atom with one or two known bonds changed, r²SCAN's mean miss was 0.63 eV, or 56% of the measured shifts' mean size (59% in HSE06 and 52% in PBEsol). Of the 34 that were measured at 0.3 eV or more, it gave 33 the right sign and 1 almost no shift, but it gave the smaller shift of Si–H in silicon the wrong sign. All are lines of O, C, Si, Ge or As, so no metal's line was checked, and none was measured at a lone defect in a bulk crystal. They are of the same bond at a surface, at an interface or in a film, where its strain, screening and charge differ. Our shift was too large in 13 of the 14 where our defect was charged (mostly O–H), and too small in 15 of the 22 where it was neutral. On 6 shifts between two forms of a guest, mostly in heavily doped or implanted samples, r²SCAN's mean miss was 2.55 eV (89%), with every sign right. Most of that miss is from two shifts in SiO₂ between forms of opposite charge, which it made about 2.5 times too large.", "known_error": "In our tests in r²SCAN, a cell about twice as large moved 35 shifts at 16 charged defects by a mean 0.02 eV (1.5% of their mean size) and at most 0.08, and 12 shifts at 6 neutral ones by a mean 0.04 eV (6%) and at most 0.15, at a deep defect in silicon. A cutoff of 600 eV with harder PAW files for the light elements moved 20 shifts by a mean 0.01 eV (0.7%). Like atoms' core levels in the perfect cells differ by up to 0.04 eV, and mostly by under 0.01, so a shift of under 0.1 eV means little. Searching 47 defects again, with three times the random moves, found a state that was over 0.1 eV lower at 5 of their 154 stable charges (3%), all in oxides.", "notes": ["K's own line isn't given, as this defect is the reference for K's other forms in this crystal."], "lines": [{"line": "O 1s", "atom": "O2", "which": "the O whose bonds the defect changes most, or one of several such, which is on or near a site of its own, 2.3 Å from the nearest part of the defect", "neighbours_in_r²SCAN": "2 Ga at 1.76 Å and 1 K at 2.29 Å", "Bader_charge_in_r²SCAN_e": -1.31, "against": "the line of O on the same kind of site in the perfect crystal", "shift_eV": {"r²SCAN": -1.9, "HSE06": -1.94, "PBEsol": -1.83}, "shift_from_the_mean_line_of_all_its_sites_eV": {"r²SCAN": -1.78, "HSE06": -1.81, "PBEsol": -1.72}, "agreement_between_methods": "The three methods agree on the sign. They span 0.11 eV, or 6% of their mean size.", "parts_in_r²SCAN_eV": {"initial_state": -2.06, "screening": 0.16}, "alignment_and_images_included_in_r²SCAN_eV": -0.59, "reference_sites_in_r²SCAN": [{"share": 0.33, "neighbours": "4 Ga at 1.87 to 2.08 Å", "Bader_charge_e": -1.31, "shift_from_the_mean_eV": 0.1}, {"is_this_atom's": true, "share": 0.33, "neighbours": "3 Ga at 1.84 to 1.94 Å", "Bader_charge_e": -1.3, "shift_from_the_mean_eV": 0.12}, {"share": 0.33, "neighbours": "3 Ga at 1.84 to 1.94 Å", "Bader_charge_e": -1.3, "shift_from_the_mean_eV": -0.22}]}, {"line": "Ga 2p", "atom": "Ga17", "which": "of the Ga at and around the defect, the one with the largest initial-state shift, which is on or near a site of its own, 3.4 Å from the nearest part of the defect", "neighbours_in_r²SCAN": "4 O at 1.76 to 1.87 Å", "Bader_charge_in_r²SCAN_e": 1.91, "against": "the line of Ga on the same kind of site in the perfect crystal", "shift_eV": {"r²SCAN": -0.9, "HSE06": -0.92, "PBEsol": -0.88}, "shift_from_the_mean_line_of_all_its_sites_eV": {"r²SCAN": -0.86, "HSE06": -0.87, "PBEsol": -0.81}, "agreement_between_methods": "The three methods agree on the sign. They span 0.04 eV, or 4% of their mean size.", "parts_in_r²SCAN_eV": {"initial_state": -0.9, "screening": 0.0}, "alignment_and_images_included_in_r²SCAN_eV": -0.56, "reference_sites_in_r²SCAN": [{"is_this_atom's": true, "share": 0.5, "neighbours": "4 O at 1.84 to 1.87 Å", "Bader_charge_e": 1.91, "shift_from_the_mean_eV": 0.04}, {"share": 0.5, "neighbours": "6 O at 1.94 to 2.08 Å", "Bader_charge_e": 2.0, "shift_from_the_mean_eV": -0.04}]}], "structure_in_r²SCAN": {"shape": "One K lies on a 6-fold site of Ga, with 7 O at 2.29 to 3.05 Å. The site of Ga that holds K is of kind 2 of 2, which has 6 O at 1.94 to 2.07 Å in the perfect crystal.", "largest_force_eV_per_Å": 0.03, "nearest_and_most_shifted_atoms": {"columns": "atom, x, y and z (Å from the defect's middle), Bader charge (e), and initial-state shift (eV; Ga 2p and O 1s) from its own site in the perfect crystal, or for one of the defect's own atoms from its reference", "rows": ["K1 0.000 0.000 0.000 +0.79 –", "O2 -2.292 0.000 -0.113 -1.31 -2.06", "O3 0.650 -1.995 -1.131 -1.30 -1.79", "O4 0.653 1.994 -1.137 -1.30 -1.78", "O5 2.150 -0.002 1.122 -1.31 -1.45", "O6 -0.115 1.784 1.735 -1.30 -1.36", "O7 -0.114 -1.783 1.740 -1.30 -1.36", "O8 -1.065 0.003 -2.855 -1.30 -0.25", "Ga9 0.017 -3.084 0.250 +1.99 -0.89", "Ga10 0.019 3.085 0.238 +1.99 -0.89", "Ga11 -0.090 -1.583 -2.707 +1.88 -0.72", "Ga12 -0.092 1.589 -2.711 +1.88 -0.72", "Ga13 3.250 0.000 -0.335 +1.90 -0.67", "Ga14 1.720 1.517 2.329 +2.00 -0.81", "Ga15 1.728 -1.517 2.331 +2.00 -0.81", "Ga16 -3.028 1.570 -0.418 +1.91 -0.89", "Ga17 -3.031 -1.570 -0.417 +1.91 -0.90"]}, "primitive_cell_Å": ["0.0000 3.0398 0.0000", "-1.3888 0.0000 5.6410", "6.1283 -1.5199 0.0022"], "supercell_matrix": [[-2, -2, -1], [-4, 1, 0], [1, -1, -2]], "nearest_image_Å": 12.6}, "run_times": ["r²SCAN relaxation in VASP, with core levels and a triplet's single point (170 atoms): 1,687 s on 16 vCPUs (AMD EPYC).", "r²SCAN relaxation of the perfect cell in VASP, with core levels (170 atoms): 1,010 s on 16 vCPUs (AMD EPYC).", "r²SCAN single point in VASP, and its Bader charges in critic2, 2 runs (170 atoms): 580 to 614 s each on 16 vCPUs (AMD EPYC, Intel Xeon).", "r²SCAN single points without a core hole and with each, in VASP, from a semilocal warm-up, 3 runs (170 atoms): 1,341 to 2,180 s each on 16 vCPUs (AMD EPYC, Intel Xeon).", "HSE06 single point without a core hole, in VASP, from a semilocal warm-up, 2 runs (170 atoms): 2,408 to 3,233 s each on 16 vCPUs (AMD EPYC).", "HSE06 single point with a core hole, in VASP, from a semilocal warm-up, 7 runs (170 atoms): 2,048 to 2,908 s each on 16 vCPUs (AMD EPYC, Intel Xeon).", "PBEsol single points without a core hole and with each, in VASP, from a semilocal warm-up, 3 runs (170 atoms): 679 to 751 s each on 16 vCPUs (AMD EPYC, Intel Xeon).", "PBEsol single point without a core hole, in VASP, from a semilocal warm-up (170 atoms): 371 s on 16 vCPUs (AMD EPYC)."]}